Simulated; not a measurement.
{"title": "Selective deposition: the packing of a layer of aniline on bare Rh(111)", "series": [{"series": "Selective deposition: a layer of aniline on each surface", "what_changes": "the surface"}, {"series": "Selective deposition: a layer of each inhibitor on bare Rh(111)", "what_changes": "the inhibitor"}], "layer": "a layer of C₆H₆N from aniline, held by C–Rh and N–Rh bonds", "equation": "aniline → C₆H₆N* + ½ H₂", "notation": "A star marks what is bound to the surface.", "method": {"slab": "The slab was cut from the bulk crystal, with 4 atomic layers. The lowest 2 are held at the bulk's places. For this record DFT relaxed all but the 32 held atoms of the slab's 64 (Rh₆₄), in a periodic cell of 10.71 by 10.71 Å at 120° (0.99 nm²) that is 25 Å high.", "dft": "Plane-wave PAW DFT, with a cutoff of 510 eV (around which the plane waves fade out), a 2×2 mesh of k-points shifted from Γ by 0.5 and 0.5 of a step, Gaussian smearing of 0.2 eV and a dipole correction. Each gas is one molecule in a box, at the same cutoff. Structures were converged on r²SCAN+rVV10's own forces, nearly always to 0.04 eV/Å, and to 0.1 unless a doubt says otherwise, by our optimiser, in which a learned potential only chooses the next point. Each energy is then a single point with a search for lower electronic states, magnetic ones included. That search keeps the slab's magnetic order. The values in optB88-vdW, rev-vdW-DF2 and RPBE are such single points on r²SCAN+rVV10's structures, and not those methods' own minima or saddles. RPBE has no dispersion term, so can put a state that dispersion binds, as it does a large adsorbed molecule, far too high.", "form": "Its form is the product of a first reaction on the clean face: scission of its N–H bond. Our rule on r²SCAN+rVV10's rates picked it as the likeliest to last, of the forms that were calculated. The hydrogen that it leaves on the face is taken to go as H₂, with no barrier calculated. The fragment may well go on to lose more, which this layer leaves out.", "search": "Molecules were added one at a time, from 405 starts in all, which the potential PET-MAD (PET-MAD-S 1.6, learned from r²SCAN without spin), with D3(BJ) added, relaxed and ranked. The molecules could change their sites, and evenly spaced starts were tried too. The best were also annealed from 450 K with a second learned potential. At each listed coverage DFT took a few steps from the best few of each search, and relaxed the lowest. A lower packing may exist."}, "known_errors": ["This method's transition states missed our check against measurements: r²SCAN+rVV10 put 18 of 19, mostly of small molecules on silicon and metals, lower against the gas than experiments do, and was off by 0.38 eV on average (76% of their mean size, or 3.7 decades in a rate at 250 °C), and rev-vdW-DF2 by 0.30 eV (59%). A second check judged r²SCAN+rVV10's mean errors by pass marks that we fixed beforehand. Its measurements are mostly of small molecules, and its desorptions mostly of weakly bound ones, near 200 K. The 55 free-energy barriers to desorption from metals were 22% off, mostly too high, which passes, but is no better than guessing one value for all (rev-vdW-DF2 was 30% off, mostly too low, and misses). Without Au and Ag r²SCAN+rVV10's error is 32%, which would miss. The 31 on bare oxides and graphite were 18% off, which passes (rev-vdW-DF2 was 29% off, and misses). The 20 prefactors of desorption were 1.5 decades off, mostly too high, which only just passes, but is no better than guessing one value for all. The 16 free-energy barriers to a first reaction on metals were 26% off, mostly too low, which misses (rev-vdW-DF2 was 26% off, mostly too low, and misses). The 14 free-energy barriers to a layer's decomposition on metals were 51% off, mostly too high, which misses, and is no better than guessing one value for all (rev-vdW-DF2 was 50% off, and misses). The worst was four times too high, in a perfect layer that left its fragments no free site, and 3 more layers gave no value. The 10 chances that a precursor reacts at a collision were 4.2 decades off, too high in 8, which misses, and is no better than guessing one value for all (rev-vdW-DF2 was 4.0 decades off, too high in 8, and misses). About half of those references are our estimates from the dose that saturates a face, whereas the calculation is for its best site. The 12 chances that H₂ or CH₄ reacts at a collision with a metal were 1.6 decades off, too high in 12, which passes (rev-vdW-DF2 was 1.0 decades off, too high in 10, and passes). The 43 full layers' densities were 27% off, which misses. On metals the outcome was right for 42 of 43 molecules that react on heating, and 18 of 27 that leave whole, which misses. Another 5 of its slowest cases hadn't ended. No rate was checked for a precursor of Mo, Ru or Hf, on a native oxide, or for any precursor on a layer.", "Of 30 random early layers that were searched again, twice as hard and from another seed, 28 (nine on conductors) were compared in r²SCAN+rVV10, as the other two had since been given another form. The full layer's count changed in 10 (36%), by one molecule in seven and by two in three, so its density is rough. At the same coverage the mean energy of adding moved by 0.05 eV on average (4% of its mean size), either way. The first molecule's moved by over 0.1 eV in five, and by 0.69 eV (32%) at most.", "In r²SCAN+rVV10 this slab is slightly lower with weak magnetic moments, which are probably an artefact of the functional.", "Every molecule takes one form, that of the first on the clean face, and counts only if it lies about as close to the face as that. Later reactions, such as further bonds to the face or cross-links, are left out, as are the barriers to adding each molecule. The cell holds a whole number of molecules, so the density comes in steps of 1.01 per nm². A real layer has disorder and gaps that so small a cell can't show.", "Energies are electronic ones, extrapolated to no smearing, with no zero-point, thermal or entropy terms and no spin–orbit coupling. They hold for this slab and coverage, and the slab's size wasn't varied for this case.", "These are calculated steps on ideal slabs, and no forecast of whether or where a film grows, even where the methods agree. A rule that we built on such steps called 22 of 50 published cases of selective deposition rightly (44%), where always saying “no selectivity” gets 25."], "coverages": {"about": "An energy of adding is the equation's, for each molecule that was added since the row before, and is negative where that is favourable. Heights are those of each molecule's top atom above the clean face's four highest heavy atoms. The hidden share and the widest opening (a circle's diameter) are of the molecules' van der Waals spheres, seen from straight above. The spacing is the mean distance to the nearest molecule's foot. Charges are Bader's, for each molecule's largest fragment. All but the energies are r²SCAN+rVV10's.", "in_order": [{"molecules": 0, "per_nm2": 0.0, "dipole_e_Å": 0.01, "cell's_moment_muB": 0.7, "work_function_eV": 5.24}, {"molecules": 1, "per_nm2": 1.0, "energy_of_adding_eV": {"r²SCAN+rVV10": -2.34, "rev-vdW-DF2": -2.06, "optB88-vdW": -1.89, "RPBE": -0.04}, "bonds_to_the_face": {"N–Rh": {"for_each_molecule": 1.0, "mean_Å": 2.06}, "C–Rh": {"for_each_molecule": 6.0, "mean_Å": 2.18}}, "heights_Å": [2.7], "spacing_Å": 10.7, "hidden_share": 0.39, "widest_opening_Å": 4.9, "charge_e": -0.42, "dipole_e_Å": 0.48, "cell's_moment_muB": 3.9, "work_function_eV": 4.36}, {"molecules": 2, "per_nm2": 2.0, "bonds_to_the_face": {"N–Rh": {"for_each_molecule": 1.5, "mean_Å": 2.13}, "C–Rh": {"for_each_molecule": 5.5, "mean_Å": 2.17}}, "heights_Å": [2.7, 2.7], "spacing_Å": 5.7, "hidden_share": 0.74, "widest_opening_Å": 3.9, "charge_e": -0.53, "dipole_e_Å": 0.86, "cell's_moment_muB": 6.2, "work_function_eV": 3.65}, {"molecules": 3, "per_nm2": 3.0, "is": "the full layer", "bonds_to_the_face": {"N–Rh": {"for_each_molecule": 1.3, "mean_Å": 2.13}, "C–Rh": {"for_each_molecule": 3.7, "mean_Å": 2.18}}, "heights_Å": [2.7, 2.7, 6.4], "spacing_Å": 5.2, "hidden_share": 0.91, "widest_opening_Å": 2.0, "charge_e": -0.45, "dipole_e_Å": 0.83, "cell's_moment_muB": 7.0, "work_function_eV": 3.72}, {"molecules": 4, "per_nm2": 4.0, "is": "one more than the full layer", "bonds_to_the_face": {"N–Rh": {"for_each_molecule": 1.8, "mean_Å": 2.13}, "C–Rh": {"for_each_molecule": 1.2, "mean_Å": 2.18}}, "heights_Å": [2.6, 6.0, 6.4, 6.7], "spacing_Å": 4.0, "hidden_share": 0.95, "widest_opening_Å": 1.1, "charge_e": -0.37, "dipole_e_Å": 0.93, "cell's_moment_muB": 7.4, "work_function_eV": 3.53}]}, "full_layer": {"criterion": "By our own criterion the layer is full once further molecules would each gain over 2.0 eV less than the first, on average. That is, roughly and within bounds of our own, how much more weakly a molecule could bind and still be taken up and stay at 200 °C.", "molecules": 3, "per_nm2": 3.0, "count_by_each_method_among_the_listed_coverages": {"r²SCAN+rVV10": 3, "rev-vdW-DF2": 3, "optB88-vdW": 4, "RPBE": 4}}, "values": [{"quantity": "the energy of adding the first molecule", "eV": {"r²SCAN+rVV10": -2.34, "rev-vdW-DF2": -2.06, "optB88-vdW": -1.89, "RPBE": -0.04}, "agreement": "The slab's 3 methods with dispersion agree on the sign, and span 0.45 eV, or 19% of r²SCAN+rVV10's value. RPBE, without dispersion, has the same sign as r²SCAN+rVV10."}, {"quantity": "the mean energy of adding a molecule, up to the full layer", "eV": {"r²SCAN+rVV10": -1.52, "rev-vdW-DF2": -1.25, "optB88-vdW": -1.17, "RPBE": 0.7}, "agreement": "The slab's 3 methods with dispersion agree on the sign, and span 0.35 eV, or 23% of r²SCAN+rVV10's value. RPBE, without dispersion, has the opposite sign to r²SCAN+rVV10."}], "notes": ["On a 3×3 mesh of k-points, r²SCAN+rVV10 moves the first molecule's energy by -0.07 eV (3%).", "On a 3×3 mesh of k-points, r²SCAN+rVV10 moves the full layer's mean energy by -0.02 eV (1%).", "In optB88-vdW the atoms' moments differ much from r²SCAN+rVV10's in the clean slab, the cell with 1 molecule, the cell with 2 molecules, the cell with 3 molecules, the cell with 4 molecules and the layer with a hole.", "In rev-vdW-DF2 the atoms' moments differ much from r²SCAN+rVV10's in the clean slab, the cell with 1 molecule, the cell with 2 molecules, the cell with 3 molecules, the cell with 4 molecules and the layer with a hole.", "In RPBE the atoms' moments differ much from r²SCAN+rVV10's in the clean slab, the cell with 1 molecule, the cell with 2 molecules, the cell with 3 molecules, the cell with 4 molecules and the layer with a hole."], "structure": {"about": "The full layer as r²SCAN+rVV10 relaxed it, in Å, without the hydrogens on carbon. The vacuum lies along +z.", "cell_in_the_plane": [[10.71, 0.0], [-5.36, 9.28]], "molecules": ["N 0.51 6.57 14.68; C 1.40 5.56 14.65; C 0.83 4.23 14.64; C 1.65 3.08 14.61; C 3.09 3.20 14.65; C 3.67 4.50 14.71; C 2.84 5.71 14.64; H 0.99 7.46 14.76", "N -6.01 8.74 14.58; C -4.78 8.11 14.54; C -4.83 6.66 14.55; C -3.58 5.94 14.64; C -2.34 6.61 14.70; C -2.24 8.06 14.64; C -3.51 8.79 14.60; H -5.87 9.74 14.74", "N 2.05 9.69 14.26; C 1.40 10.05 15.45; C 0.70 11.24 15.61; C 0.11 11.56 16.83; C 0.21 10.69 17.91; C 0.93 9.50 17.77; C 1.53 9.19 16.56; H 2.85 9.10 14.53"], "atoms_of_the_face_that_they_are_bonded_to": "Rh 0.04 6.28 12.61; Rh -1.38 8.51 12.63; Rh 1.25 3.83 12.60; Rh 2.72 6.19 12.55; Rh 1.36 8.58 12.56; Rh 4.00 3.86 12.69; Rh 5.38 6.20 12.54; Rh 4.10 8.52 12.54; Rh 8.02 1.54 12.62; Rh -2.65 6.13 12.62; Rh -4.00 8.57 12.51"}, "run_times": ["search for a layer's packing with the learned potential PET-MAD and D3(BJ), 6 runs (77 to 142 atoms): 262 to 575 s each on 32 vCPUs (AMD EPYC).", "r²SCAN+rVV10 relaxation, with the learned potential PET-MAD choosing the steps, 11 runs (64 to 129 atoms): 55 to 1,440 s each on 16 vCPUs (AMD EPYC, Intel Xeon).", "r²SCAN+rVV10 single point, with a search for lower electronic states, 18 runs (64 to 129 atoms): 340 to 4,335 s each on 16 vCPUs (AMD EPYC, Intel Xeon).", "anneals by molecular dynamics, and relaxations with a learned potential, and not DFT, 5 runs (77 to 129 atoms): 103 to 141 s each on one shared H100.", "r²SCAN+rVV10 start of a relaxation, with the learned potential PET-MAD choosing the steps, 25 runs (77 to 129 atoms): 58 to 515 s each on 16 vCPUs (AMD EPYC, Intel Xeon).", "r²SCAN+rVV10 relaxation of a molecule in the DFT code, with the learned potential PET-MAD choosing the steps, 2 runs (2 to 14 atoms): 13 to 44 s each on 8 vCPUs (AMD EPYC).", "r²SCAN+rVV10 single point of a molecule in the DFT code, with a search for lower electronic states, 2 runs (2 to 14 atoms): 14 to 64 s each on 8 vCPUs (AMD EPYC).", "search for a layer's weakest molecule with the learned potential PET-MAD and D3(BJ) (103 atoms): 70 s on 16 vCPUs (AMD EPYC).", "rev-vdW-DF2 single point, with a search for lower electronic states, 6 runs (64 to 116 atoms): 150 to 318 s each on 16 vCPUs (AMD EPYC, Intel Xeon).", "optB88-vdW single point, with a search for lower electronic states, 6 runs (64 to 116 atoms): 152 to 267 s each on 16 vCPUs (AMD EPYC).", "RPBE single point, with a search for lower electronic states, 6 runs (64 to 116 atoms): 159 to 973 s each on 16 vCPUs (AMD EPYC, Intel Xeon).", "rev-vdW-DF2 single point of a molecule in the DFT code, with a search for lower electronic states, 2 runs (2 to 14 atoms): 14 to 30 s each on 8 vCPUs (AMD EPYC).", "optB88-vdW single point of a molecule in the DFT code, with a search for lower electronic states, 2 runs (2 to 14 atoms): 14 to 28 s each on 8 vCPUs (AMD EPYC).", "RPBE single point of a molecule in the DFT code, with a search for lower electronic states, 2 runs (2 to 14 atoms): 7 to 15 s each on 8 vCPUs (AMD EPYC).", "r²SCAN+rVV10 single point, with a search for lower electronic states (103 atoms): 499 s on 32 vCPUs (Intel Xeon)."]}